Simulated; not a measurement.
{"formula": "SbSI", "space_group": "Pnma", "property": "relaxed structure and ground state", "method": {"name": "OFR2", "program": "VASP 6.6.1", "in_general": "The crystal is relaxed with density functional theory in VASP, a plane-wave PAW code, using OFR2, a meta-GGA functional that takes the density's Laplacian in place of the orbitals' kinetic energy, with spin. DFT starts from a learned potential's guess (PET-MAD or PET-OMat) where that lies near the starting structure, and from the starting structure too where the guess goes far. A few collinear magnetic orders are tried wherever a moment survives, and the relaxation keeps the starting symmetry unless such an order lowers it. All this is at 0 K, for perfectly ordered crystals, without zero-point energy, spin–orbit coupling, a Hubbard U or long-range dispersion forces. VASP gives the energies, forces and stresses, and our own optimiser moves the atoms and the cell, with the stress corrected for the finite cutoff. In our tests 14 of 17 magnets with up to four atoms gave a result, for 4 to 38 core-hours each, and most larger ones hadn't after three hours on 16 CPUs. Its stress missed its energy's slope by enough to move the volumes of elemental H, Mn and Fe by 4 to 5%, and its forces on Zr were noisy by up to 0.08 eV/Å. Two elements that it doesn't take here converged in it to energies that seem too low by over 0.1 eV per atom, and a compound could do the same.", "caveats": ["Spin–orbit coupling, which is left out, may narrow this gap. In our tests on 207 iodides, pooled over methods from PBE and r²SCAN to hybrids and G₀W₀, it took 0.2 eV off the gap in the median, and up to 0.5.", "In our tests this functional took one or more elements, which it isn't run on, to energies that seem too low by over 0.1 eV per atom. A compound could do the same."]}, "values": {"volume_Å3_per_atom": 29.85, "density_g_per_cm3": 5.21, "formation_energy_eV_per_atom": -0.343, "band_gap_eV": 1.71, "least_direct_gap_eV": 1.79, "magnetic_order": "none"}, "structure": {"cell": {"a": 8.619, "b": 4.056, "c": 10.246}, "sites": [["Sb", "4c", 0.115, 0.25, 0.1255], ["S", "4c", 0.3441, 0.25, 0.4567], ["I", "4c", 0.0148, 0.25, 0.6743]], "relaxed_in": "OFR2", "starting_structure": "a measured one from the Crystallography Open Database", "before_relaxation": {"space_group": "Pnma", "cell": {"a": 8.52, "b": 4.1, "c": 10.13}, "sites": [["Sb", "4c", 0.1189, 0.25, 0.1243], ["S", "4c", 0.3404, 0.25, 0.4502], ["I", "4c", 0.008, 0.25, 0.6724]]}}, "measured": ["Measured at an unlisted temperature: a = 8.520 Å, b = 4.100 Å and c = 10.130 Å (Kikuchi et al., Journal of the Physical Society of Japan 23, 337, 1967; COD 1537520). The relaxed volume is 1.2% larger. In the measured cell, the relaxed fractional coordinates put every atom within 0.08 Å of its measured place."], "notes_on_the_results": {"notes": ["Relaxed SbSI: space group Pnma, 12 atoms in the primitive cell, 29.85 Å³ per atom, 5.21 g/cm³", "Neighbours: Sb has 3 S (1 at 2.48 and 2 at 2.69 Å) and 2 I at 3.09 Å. S has 3 Sb (1 at 2.48 and 2 at 2.69 Å). I has 2 Sb at 3.09 Å (82° apart). The shortest Sb–Sb distance is 3.83 Å.", "The strongest bonds, judged by their lengths, form chains, and the shortest contact between those is S–I at 3.61 Å.", "Formation energy: −0.343 eV per atom, from rhombohedral Sb (space group R-3m), orthorhombic S₈ (space group Fddd) and solid I₂ (space group Cmce).", "Magnetism: no moments survive from a start with parallel spins.", "Band gap (OFR2): 1.71 eV, indirect, from a point near k = (0.46, 0.13, 0.02) to a point near k = (0.33, 0, 0.44). The least direct gap is 1.79 eV, at a point near k = (0.22, 0, 0.33). Spin–orbit coupling, which is left out, may narrow this gap. In our tests on 207 iodides, pooled over methods from PBE and r²SCAN to hybrids and G₀W₀, it took 0.2 eV off the gap in the median, and up to 0.5. Here k is in the reciprocal axes of the conventional cell."]}, "run_times": {"this_calculation": ["VASP, OFR2 single point (12 atoms, 16 k-points, spin-polarised, light settings): 4.0 min on 4 vCPUs (AMD EPYC).", "The learned potential PET-OMat, finite-difference Hessian to precondition DFT's relaxation, 2 runs (12 atoms): 8 to 14 s each on 4 vCPUs (Intel Xeon).", "VASP, OFR2 relaxation, 2 runs (12 atoms): 4.8 min (72 k-points, 3 steps) and 6.5 min (16 k-points, 6 steps) on 16 vCPUs (AMD EPYC).", "VASP, OFR2 single point with band energies (12 atoms, 36 k-points, bands at 199 k-points): 16 min on 16 vCPUs (AMD EPYC).", "Together these used 7.6 vCPU-hours."]}}